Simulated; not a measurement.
{"series": "Core levels after adsorption of ZnEt2 on the close-packed faces of bare metals", "what_changes": "the metal", "about": "These values are gathered from the members' own records, and the series may have further members that aren't given here. A pair of members is compared in the methods that have both. The methods disagree on it if two put it in opposite orders, each by more than any stated margin, and it's otherwise too close to tell if one is within that margin. Signs are counted likewise. A percentage is null where the mean size is within the margin. Agreement between methods doesn't show that they're right.", "quantities": [{"quantity": "Zn 2p3/2 binding energy from the Fermi level, in eV", "methods_and_checks": ["Plane-wave PAW DFT in VASP 6.6.1, as the difference of total energies with and without a core hole, corrected on a surface for the hole's periodic images. Each functional takes the same structure, which r²SCAN+rVV10 in our DFT code relaxed, mostly from a learned potential's proposal. Each element's binding energies are tied to one measured line, so the functionals' agreement on their size shows little, and it's their changes between members that test them. The runs have a frozen core, and on our test molecules r²SCAN's 2p shifts of Al, Si, P and S were on average 6 to 7% larger than all-electron PySCF's, by up to 0.6 eV, and some metals' were off by as large a share or more. A small shift whose initial- and final-state parts nearly cancel can be off by a larger one. A member with unlike atoms of an element gives the sort that its note names. Unless the quantity names an element, that atom can be of another element from one member to the next, as the one that binds comes first. Outside metals each face has its own zero, its vacuum level, so a change of binding energy between faces includes that of their potentials, and spectra wouldn't show it as it stands. Members can differ in their site and coverage, and their own records have the known errors."], "members": [{"member": "bare Al(111)", "note": "2p3/2 of Zn in ZnEt2, bonded to 2 C, and to 2 Al of the surface; its sort is unchecked against measurements", "r²SCAN": 1021.28, "RPBE": 1021.29, "PBEsol": 1021.31}, {"member": "bare Mo(110)", "note": "2p3/2 of Zn in ZnEt2, bonded to 2 C, and to 4 Mo of the surface; its sort is unchecked against measurements", "r²SCAN": 1021.17, "RPBE": 1021.19, "PBEsol": 1021.19}, {"member": "bare W(110)", "note": "2p3/2 of Zn in ZnEt2, bonded to 2 C, and to 4 W of the surface; its sort is unchecked against measurements", "r²SCAN": 1021.14, "RPBE": 1021.17, "PBEsol": 1021.17}], "agreement": {"margin": 0.1, "all methods": {"on_each_member's_sign": {"agree": 3, "disagree": 0}, "on_each_pair's_order": {"agree": 1, "disagree": 0, "too_close_to_tell": 2}}, "RPBE against r²SCAN": {"on_each_member's_sign": {"agree": 3, "disagree": 0}, "on_each_pair's_order": {"agree": 1, "disagree": 0, "too_close_to_tell": 2}, "mean_difference": 0.02, "mean_absolute_difference_as_percent_of_the_mean_size": 0.0, "mean_absolute_difference_in_changes_between_members_as_percent_of_their_mean_size": null}, "PBEsol against r²SCAN": {"on_each_member's_sign": {"agree": 3, "disagree": 0}, "on_each_pair's_order": {"agree": 2, "disagree": 0, "too_close_to_tell": 1}, "mean_difference": 0.0267, "mean_absolute_difference_as_percent_of_the_mean_size": 0.0, "mean_absolute_difference_in_changes_between_members_as_percent_of_their_mean_size": null}}}, {"quantity": "shift from free ZnEt2's Zn bonded to 2 C, in eV", "methods_and_checks": ["Plane-wave PAW DFT in VASP 6.6.1, as the difference of total energies with and without a core hole, corrected on a surface for the hole's periodic images. Each functional takes the same structure, which r²SCAN+rVV10 in our DFT code relaxed, mostly from a learned potential's proposal. Each element's binding energies are tied to one measured line, so the functionals' agreement on their size shows little, and it's their changes between members that test them. The runs have a frozen core, and on our test molecules r²SCAN's 2p shifts of Al, Si, P and S were on average 6 to 7% larger than all-electron PySCF's, by up to 0.6 eV, and some metals' were off by as large a share or more. A small shift whose initial- and final-state parts nearly cancel can be off by a larger one. A member with unlike atoms of an element gives the sort that its note names. Unless the quantity names an element, that atom can be of another element from one member to the next, as the one that binds comes first. Outside metals each face has its own zero, its vacuum level, so a change of binding energy between faces includes that of their potentials, and spectra wouldn't show it as it stands. Members can differ in their site and coverage, and their own records have the known errors."], "members": [{"member": "bare Al(111)", "note": "2p3/2 of Zn in ZnEt2, bonded to 2 C, and to 2 Al of the surface; counted from free ZnEt2's Zn bonded to 2 C; its sort is unchecked against measurements", "r²SCAN": -3.07, "RPBE": -3.03, "PBEsol": -2.95}, {"member": "bare Mo(110)", "note": "2p3/2 of Zn in ZnEt2, bonded to 2 C, and to 4 Mo of the surface; counted from free ZnEt2's Zn bonded to 2 C; its sort is unchecked against measurements", "r²SCAN": -2.61, "RPBE": -2.64, "PBEsol": -2.43}, {"member": "bare W(110)", "note": "2p3/2 of Zn in ZnEt2, bonded to 2 C, and to 4 W of the surface; counted from free ZnEt2's Zn bonded to 2 C; its sort is unchecked against measurements", "r²SCAN": -2.36, "RPBE": -2.43, "PBEsol": -2.28}], "agreement": {"margin": 0.1, "all methods": {"on_each_member's_sign": {"agree": 3, "disagree": 0}, "on_each_pair's_order": {"agree": 3, "disagree": 0}}, "RPBE against r²SCAN": {"on_each_member's_sign": {"agree": 3, "disagree": 0}, "on_each_pair's_order": {"agree": 3, "disagree": 0}, "mean_difference": -0.02, "mean_absolute_difference_as_percent_of_the_mean_size": 1.7, "mean_absolute_difference_in_changes_between_members_as_percent_of_their_mean_size": 15.5}, "PBEsol against r²SCAN": {"on_each_member's_sign": {"agree": 3, "disagree": 0}, "on_each_pair's_order": {"agree": 3, "disagree": 0}, "mean_difference": 0.127, "mean_absolute_difference_as_percent_of_the_mean_size": 4.7, "mean_absolute_difference_in_changes_between_members_as_percent_of_their_mean_size": 14.1}}}, {"quantity": "C 1s binding energy from the Fermi level, in eV", "methods_and_checks": ["Plane-wave PAW DFT in VASP 6.6.1, as the difference of total energies with and without a core hole, corrected on a surface for the hole's periodic images. Each functional takes the same structure, which r²SCAN+rVV10 in our DFT code relaxed, mostly from a learned potential's proposal. Each element's binding energies are tied to one measured line, so the functionals' agreement on their size shows little, and it's their changes between members that test them. The runs have a frozen core, and on our test molecules r²SCAN's 2p shifts of Al, Si, P and S were on average 6 to 7% larger than all-electron PySCF's, by up to 0.6 eV, and some metals' were off by as large a share or more. A small shift whose initial- and final-state parts nearly cancel can be off by a larger one. A member with unlike atoms of an element gives the sort that its note names. Unless the quantity names an element, that atom can be of another element from one member to the next, as the one that binds comes first. Outside metals each face has its own zero, its vacuum level, so a change of binding energy between faces includes that of their potentials, and spectra wouldn't show it as it stands. Members can differ in their site and coverage, and their own records have the known errors."], "members": [{"member": "bare Al(111)", "note": "1s of C in ZnEt2, bonded to 2 H, C and Zn; its sort is unchecked against measurements", "r²SCAN": 283.16, "RPBE": 283.24, "PBEsol": 283.34}, {"member": "bare Mo(110)", "note": "1s of C in ZnEt2, bonded to 2 H, C and Zn, and to Mo of the surface; its sort is unchecked against measurements", "r²SCAN": 283.78, "RPBE": 283.84, "PBEsol": 283.9}, {"member": "bare W(110)", "note": "1s of C in ZnEt2, bonded to 2 H, C and Zn, and to W of the surface; its sort is unchecked against measurements", "r²SCAN": 283.73, "RPBE": 283.8, "PBEsol": 283.88}], "agreement": {"margin": 0.1, "all methods": {"on_each_member's_sign": {"agree": 3, "disagree": 0}, "on_each_pair's_order": {"agree": 2, "disagree": 0, "too_close_to_tell": 1}}, "RPBE against r²SCAN": {"on_each_member's_sign": {"agree": 3, "disagree": 0}, "on_each_pair's_order": {"agree": 2, "disagree": 0, "too_close_to_tell": 1}, "mean_difference": 0.07, "mean_absolute_difference_as_percent_of_the_mean_size": 0.0, "mean_absolute_difference_in_changes_between_members_as_percent_of_their_mean_size": 3.2}, "PBEsol against r²SCAN": {"on_each_member's_sign": {"agree": 3, "disagree": 0}, "on_each_pair's_order": {"agree": 2, "disagree": 0, "too_close_to_tell": 1}, "mean_difference": 0.15, "mean_absolute_difference_as_percent_of_the_mean_size": 0.1, "mean_absolute_difference_in_changes_between_members_as_percent_of_their_mean_size": 9.7}}}, {"quantity": "shift from free ZnEt2's C bonded to 2 H, C and Zn, in eV", "methods_and_checks": ["Plane-wave PAW DFT in VASP 6.6.1, as the difference of total energies with and without a core hole, corrected on a surface for the hole's periodic images. Each functional takes the same structure, which r²SCAN+rVV10 in our DFT code relaxed, mostly from a learned potential's proposal. Each element's binding energies are tied to one measured line, so the functionals' agreement on their size shows little, and it's their changes between members that test them. The runs have a frozen core, and on our test molecules r²SCAN's 2p shifts of Al, Si, P and S were on average 6 to 7% larger than all-electron PySCF's, by up to 0.6 eV, and some metals' were off by as large a share or more. A small shift whose initial- and final-state parts nearly cancel can be off by a larger one. A member with unlike atoms of an element gives the sort that its note names. Unless the quantity names an element, that atom can be of another element from one member to the next, as the one that binds comes first. Outside metals each face has its own zero, its vacuum level, so a change of binding energy between faces includes that of their potentials, and spectra wouldn't show it as it stands. Members can differ in their site and coverage, and their own records have the known errors."], "members": [{"member": "bare Al(111)", "note": "1s of C in ZnEt2, bonded to 2 H, C and Zn; counted from free ZnEt2's C bonded to 2 H, C and Zn; its sort is unchecked against measurements", "r²SCAN": -2.23, "RPBE": -2.23, "PBEsol": -2.18}, {"member": "bare Mo(110)", "note": "1s of C in ZnEt2, bonded to 2 H, C and Zn, and to Mo of the surface; counted from free ZnEt2's C bonded to 2 H, C and Zn; its sort is unchecked against measurements", "r²SCAN": -1.05, "RPBE": -1.15, "PBEsol": -0.97}, {"member": "bare W(110)", "note": "1s of C in ZnEt2, bonded to 2 H, C and Zn, and to W of the surface; counted from free ZnEt2's C bonded to 2 H, C and Zn; its sort is unchecked against measurements", "r²SCAN": -0.81, "RPBE": -0.95, "PBEsol": -0.82}], "agreement": {"margin": 0.1, "all methods": {"on_each_member's_sign": {"agree": 3, "disagree": 0}, "on_each_pair's_order": {"agree": 3, "disagree": 0}}, "RPBE against r²SCAN": {"on_each_member's_sign": {"agree": 3, "disagree": 0}, "on_each_pair's_order": {"agree": 3, "disagree": 0}, "mean_difference": -0.08, "mean_absolute_difference_as_percent_of_the_mean_size": 5.9, "mean_absolute_difference_in_changes_between_members_as_percent_of_their_mean_size": 9.9}, "PBEsol against r²SCAN": {"on_each_member's_sign": {"agree": 3, "disagree": 0}, "on_each_pair's_order": {"agree": 3, "disagree": 0}, "mean_difference": 0.04, "mean_absolute_difference_as_percent_of_the_mean_size": 3.4, "mean_absolute_difference_in_changes_between_members_as_percent_of_their_mean_size": 6.3}}}, {"quantity": "shift from free ZnEt2's C bonded to 3 H and C, in eV", "methods_and_checks": ["Plane-wave PAW DFT in VASP 6.6.1, as the difference of total energies with and without a core hole, corrected on a surface for the hole's periodic images. Each functional takes the same structure, which r²SCAN+rVV10 in our DFT code relaxed, mostly from a learned potential's proposal. Each element's binding energies are tied to one measured line, so the functionals' agreement on their size shows little, and it's their changes between members that test them. The runs have a frozen core, and on our test molecules r²SCAN's 2p shifts of Al, Si, P and S were on average 6 to 7% larger than all-electron PySCF's, by up to 0.6 eV, and some metals' were off by as large a share or more. A small shift whose initial- and final-state parts nearly cancel can be off by a larger one. A member with unlike atoms of an element gives the sort that its note names. Unless the quantity names an element, that atom can be of another element from one member to the next, as the one that binds comes first. Outside metals each face has its own zero, its vacuum level, so a change of binding energy between faces includes that of their potentials, and spectra wouldn't show it as it stands. Members can differ in their site and coverage, and their own records have the known errors."], "members": [{"member": "bare Al(111)", "note": "1s of C in ZnEt2, bonded to 3 H and C; counted from free ZnEt2's C bonded to 3 H and C; its sort is unchecked against measurements", "r²SCAN": -1.8, "RPBE": -1.82, "PBEsol": -1.78}, {"member": "bare Mo(110)", "note": "1s of C in ZnEt2, bonded to 3 H and C; the mean of 1 at -1.36 and 1 at -1.23 in r²SCAN; counted from free ZnEt2's C bonded to 3 H and C; its own record has a doubt; its sort is unchecked against measurements", "r²SCAN": -1.3, "RPBE": -1.42, "PBEsol": -1.26}, {"member": "bare W(110)", "note": "1s of C in ZnEt2, bonded to 3 H and C; the mean of 1 at -1.15 and 1 at -1.07 in r²SCAN; counted from free ZnEt2's C bonded to 3 H and C; its own record has a doubt; its sort is unchecked against measurements", "r²SCAN": -1.11, "RPBE": -1.25, "PBEsol": -1.14}], "agreement": {"margin": 0.1, "all methods": {"on_each_member's_sign": {"agree": 3, "disagree": 0}, "on_each_pair's_order": {"agree": 3, "disagree": 0}}, "RPBE against r²SCAN": {"on_each_member's_sign": {"agree": 3, "disagree": 0}, "on_each_pair's_order": {"agree": 3, "disagree": 0}, "mean_difference": -0.0933, "mean_absolute_difference_as_percent_of_the_mean_size": 6.7, "mean_absolute_difference_in_changes_between_members_as_percent_of_their_mean_size": 17.4}, "PBEsol against r²SCAN": {"on_each_member's_sign": {"agree": 3, "disagree": 0}, "on_each_pair's_order": {"agree": 3, "disagree": 0}, "mean_difference": 0.01, "mean_absolute_difference_as_percent_of_the_mean_size": 2.1, "mean_absolute_difference_in_changes_between_members_as_percent_of_their_mean_size": 10.1}}}, {"quantity": "shift from the substrate's own line, of a surface atom that the species has changed, in eV", "methods_and_checks": ["Plane-wave PAW DFT in VASP 6.6.1, as the difference of total energies with and without a core hole, corrected on a surface for the hole's periodic images. Each functional takes the same structure, which r²SCAN+rVV10 in our DFT code relaxed, mostly from a learned potential's proposal. Each element's binding energies are tied to one measured line, so the functionals' agreement on their size shows little, and it's their changes between members that test them. The runs have a frozen core, and on our test molecules r²SCAN's 2p shifts of Al, Si, P and S were on average 6 to 7% larger than all-electron PySCF's, by up to 0.6 eV, and some metals' were off by as large a share or more. A small shift whose initial- and final-state parts nearly cancel can be off by a larger one. A member with unlike atoms of an element gives the sort that its note names. Unless the quantity names an element, that atom can be of another element from one member to the next, as the one that binds comes first. Outside metals each face has its own zero, its vacuum level, so a change of binding energy between faces includes that of their potentials, and spectra wouldn't show it as it stands. Members can differ in their site and coverage, and their own records have the known errors."], "members": [{"member": "bare Al(111)", "note": "2p3/2 of surface Al bonded to 9 Al, and to Zn of the species; its sort is unchecked against measurements", "r²SCAN": 0.06, "RPBE": 0.1, "PBEsol": 0.11}, {"member": "bare Mo(110)", "note": "3d5/2 of surface Mo bonded to 10 Mo, and to C and Zn of the species; its sort is unchecked against measurements", "r²SCAN": -0.14, "RPBE": -0.17, "PBEsol": -0.16}, {"member": "bare W(110)", "note": "4f7/2 of surface W bonded to 10 W, and to C and Zn of the species; its sort is unchecked against measurements", "r²SCAN": -0.19, "RPBE": -0.19, "PBEsol": -0.19}], "agreement": {"margin": 0.1, "all methods": {"on_each_member's_sign": {"agree": 2, "disagree": 0, "too_close_to_tell": 1}, "on_each_pair's_order": {"agree": 2, "disagree": 0, "too_close_to_tell": 1}}, "RPBE against r²SCAN": {"on_each_member's_sign": {"agree": 2, "disagree": 0, "too_close_to_tell": 1}, "on_each_pair's_order": {"agree": 2, "disagree": 0, "too_close_to_tell": 1}, "mean_difference": 0.00333, "mean_absolute_difference_as_percent_of_the_mean_size": 17.9, "mean_absolute_difference_in_changes_between_members_as_percent_of_their_mean_size": 28.0}, "PBEsol against r²SCAN": {"on_each_member's_sign": {"agree": 2, "disagree": 0, "too_close_to_tell": 1}, "on_each_pair's_order": {"agree": 2, "disagree": 0, "too_close_to_tell": 1}, "mean_difference": 0.01, "mean_absolute_difference_as_percent_of_the_mean_size": 17.9, "mean_absolute_difference_in_changes_between_members_as_percent_of_their_mean_size": 28.0}}}]}